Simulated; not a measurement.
{"material": "Al0.75Sc0.25N with O on 6.25% of the anion sites and compensating vacancies on 2.08% of the cation sites, as a (0001) film at +2% biaxial strain", "wanted": "its permittivity, stiffness and piezoelectric constants", "series": ["Al0.75Sc0.25N with 3 O on anion sites and 1 cation vacancy, in a cell of 48 formula units, as a film: the strain changes"], "method": "Plane-wave PAW DFT in our DFT code, at 0 K, in a neutral periodic cell of 48 formula units, Al35Sc12N45O3, with a smooth cutoff centred at 570 eV (510 in HSE06). Structures were searched with the learned potential PET-MAD, and relaxed on the forces of r²SCAN+rVV10. The cations are in one fixed quasi-random arrangement. Vacancies and guest anions are on the lowest sites that a search of the stress-free phase found. The film is a bulk cell with no surfaces, whose plane is held at this strain from the same composition's stress-free wurtzite phase (positive is tensile). Its height is free. Values in r²SCAN, PBEsol and LDA are each relaxed again in that functional, on its own lattice. Gaps are between the last filled and the first empty level on four k-points that include Γ, after a search for lower electronic states, and HSE06's are on the r²SCAN+rVV10 structures. Optical permittivities and Born charges are by perturbation theory, on k-points that our DFT code refines. The ions' harmonic response, the stiffness and the Berry phases are by finite differences on the k-point (¼, ¼, ¼).", "definitions": "Permittivities are relative and at fixed strain, stiffnesses are at fixed field, and piezoelectric constants are the proper ones. All are those of one domain, with no part from moving walls, hopping defects or a change of phase. Axis 3 is c, from a cation to the anion that it bonds along c, and the tensors are averaged about it. d33f = e33/C33 and e31f = e31 − e33·C13/C33 are a clamped film's, kt² = e33²/(e33² + ε₀·ε33·C33), and the sound speed is the longitudinal one at open circuit. Stiffnesses are the slopes of the stress in the strained state, and C13 is that of σ3. The effective polar frequency is that at which one vibration with all the Born charges' strength would give the ions' part of the permittivity. The shifts are means along axis 3, for a field or a strain along it, and linearity is tested only there. Coordinations are Hoppe's effective ones.", "known_errors": ["Mean errors of r²SCAN+rVV10 against measurements at room temperature, with marks that were set beforehand: undoped wurtzites' stiffness, 5% on 15 values (mark 10%); undoped wurtzites' piezoelectric constants, 17% on 6 values (mark 20%); undoped wurtzites' static permittivity, 8% on 5 values (mark 15%); AlScN's stiffness, 5% on 14 values (mark 10%) and 8% on 6 changes with doping (mark 50%); AlScN's piezoelectric constants e, 10% on 11 values (mark 20%) and 22% on 2 changes with doping (mark 50%); AlScN's piezoelectric constants d, 13% on 7 values (mark 30%); d33 in wurtzite alloys other than AlScN, 57% on 4 values (mark 30%), which misses; their gain in d33, 37% on 6 changes with doping (mark 50%); AlN alloys' coupling, 36% on 7 values (mark 30%) and 65% on 2 changes with doping (mark 50%), which misses; AlN alloys' sound speed, 6% on 5 values (mark 7%) and 20% on 3 changes with doping (mark 50%); AlN alloys' static permittivity, 19% on 8 values (mark 20%); wurtzites' optical permittivity, 12% on 11 values (mark 10%) and 37% on 5 changes with doping (mark 50%), which misses.", "For AlN and its alloys alone, the sizes were off by these amounts: static permittivity −35 to +15% (9 values); constants e −13 to +24% (14 values); constants d −22 to +28% (9 values); coupling −4 to +94% (7 values); stiffness −16 to +14% (19 values); optical permittivity −6 to −3% (3 values).", "Most alloys' measured values are films' or resonators', and laboratories differ by up to about half, so that error may not all be the method's. Strained films, GaN's piezoelectric constants and hosts other than AlN, GaN and ZnO weren't checked against measurements.", "Against denser k-meshes, in three alloys, the semilocal permittivities, stiffnesses and e33 moved by 0.2% at most, and the shears' e by under 2%.", "In 8 polar cells VASP, along our DFT code's patterns of shifts, differed on average by 12.6% in the ions' part of ε33, 1.2% in e33 and 0.3% in C33.", "In 12 nitride alloys, the standard deviation between two or three quasi-random arrangements was 0 to 8% in e33, 1 to 12% in d33f and 0 to 5% in ε33."], "phases": {"wurtzite": {"static_permittivity_33": {"r²SCAN+rVV10": 12.48, "r²SCAN": 12.45, "PBEsol": 13.5, "LDA": 13.27}, "static_permittivity_11": {"r²SCAN+rVV10": 9.17, "r²SCAN": 9.22, "PBEsol": 9.7, "LDA": 9.49}, "optical_permittivity_33": {"r²SCAN+rVV10": 4.87, "r²SCAN": 4.84, "PBEsol": 5.33, "LDA": 5.26}, "optical_permittivity_11": {"r²SCAN+rVV10": 4.7, "r²SCAN": 4.68, "PBEsol": 5.1, "LDA": 5.04}, "e33_C_per_m2": {"r²SCAN+rVV10": 2.57, "r²SCAN": 2.48, "PBEsol": 2.75, "LDA": 2.88}, "e31_C_per_m2": {"r²SCAN+rVV10": -0.57, "r²SCAN": -0.54, "PBEsol": -0.6, "LDA": -0.64}, "e15_C_per_m2": {"r²SCAN+rVV10": -0.14, "r²SCAN": -0.13, "PBEsol": -0.15, "LDA": -0.17}, "d33f_pm_per_V": {"r²SCAN+rVV10": 12.69, "r²SCAN": 12.06, "PBEsol": 15.48, "LDA": 15.99}, "e31f_C_per_m2": {"r²SCAN+rVV10": -2.05, "r²SCAN": -1.91, "PBEsol": -2.4, "LDA": -2.62}, "thickness_coupling_kt2_percent": {"r²SCAN+rVV10": 22.8, "r²SCAN": 21.4, "PBEsol": 26.2, "LDA": 28.2}, "C33_GPa": {"r²SCAN+rVV10": 203, "r²SCAN": 206, "PBEsol": 177, "LDA": 180}, "C11_GPa": {"r²SCAN+rVV10": 296, "r²SCAN": 294, "PBEsol": 280, "LDA": 294}, "C12_GPa": {"r²SCAN+rVV10": 127, "r²SCAN": 123, "PBEsol": 125, "LDA": 134}, "C13_GPa": {"r²SCAN+rVV10": 117, "r²SCAN": 114, "PBEsol": 116, "LDA": 124}, "C44_GPa": {"r²SCAN+rVV10": 112, "r²SCAN": 112, "PBEsol": 105, "LDA": 110}, "sound_speed_along_c_km_per_s": {"r²SCAN+rVV10": 8.96, "r²SCAN": 8.98, "PBEsol": 8.58, "LDA": 8.66}, "gap_eV": {"r²SCAN+rVV10": 3.57, "r²SCAN": 3.6, "PBEsol": 3.09, "LDA": 3.05, "HSE06": 4.47}, "lattice_constants_A": {"r²SCAN+rVV10": [3.286, 4.898], "r²SCAN": [3.289, 4.913], "PBEsol": [3.292, 4.881], "LDA": [3.267, 4.83]}, "what_explains_them_in_r²SCAN+rVV10": {"c_over_a": 1.491, "mean_u": 0.4022, "least_and_most_buckling_of_a_column_A": [0.05, 0.6], "volume_per_cation_site_A3": 22.9, "density_g_per_cm3": 3.267, "by_element": {"Al": {"coordination": 4.0, "bond_A": 1.91, "bader_charge_e": 2.5, "born_charge_11_33_e": [2.61, 2.75], "shift_against_N_pm_per_MV_per_cm": 0.28, "shift_against_N_pm_per_percent_of_strain": 1.2}, "Sc": {"coordination": 4.1, "bond_A": 2.094, "bader_charge_e": 1.91, "born_charge_11_33_e": [2.98, 3.33], "shift_against_N_pm_per_MV_per_cm": 0.48, "shift_against_N_pm_per_percent_of_strain": 2.06}, "N": {"coordination": 3.8, "bond_A": 1.944, "bader_charge_e": -2.34, "born_charge_11_33_e": [-2.69, -2.83]}, "O": {"coordination": 2.7, "bond_A": 1.881, "bader_charge_e": -1.6, "born_charge_11_33_e": [-2.06, -2.89], "shift_against_N_pm_per_MV_per_cm": 0.01, "shift_against_N_pm_per_percent_of_strain": -0.68}}, "mean_stress_in_the_plane_GPa": 6.3, "vacancies'_and_guest_anions'_sites": [{"what": "cation vacancy", "bonded_sites": ["N", "O", "O", "O"]}, {"what": "O", "bonded_sites": ["Al", "Al", "Al", "vacancy"], "nearest_vacancy_A": 2.0}, {"what": "O", "bonded_sites": ["Al", "Sc", "Sc", "vacancy"], "nearest_vacancy_A": 2.0}, {"what": "O", "bonded_sites": ["Al", "Sc", "Sc", "vacancy"], "nearest_vacancy_A": 2.0}], "effective_polar_frequency_11_33_per_cm": [598, 488], "ions'_part_of_the_permittivity_33": {"linear": 7.61, "between fields of ±1 MV/cm": 7.6}, "with_the_ions_clamped": {"e33_C_per_m2": -0.36, "C33_GPa": 359}, "ions'_part_of_e33_C_per_m2": {"linear": 2.93, "between strains of ±0.5%": 2.94}}}}, "changes": {"from": "Al0.75Sc0.25N with O on 6.25% of the anion sites and compensating vacancies on 2.08% of the cation sites, as a (0001) film at 0% biaxial strain", "the wurtzite phase's static permittivity along c": {"r²SCAN+rVV10": 0.96, "r²SCAN": 0.91, "PBEsol": 1.17, "LDA": 1.19, "methods_agree_on_the_sign": "yes"}, "the wurtzite phase's e33, in C/m²": {"r²SCAN+rVV10": 0.52, "r²SCAN": 0.5, "PBEsol": 0.6, "LDA": 0.62, "methods_agree_on_the_sign": "yes"}, "the wurtzite phase's d33 with its plane clamped, in pm/V": {"r²SCAN+rVV10": 4.51, "r²SCAN": 4.24, "PBEsol": 6.02, "LDA": 6.33, "methods_agree_on_the_sign": "yes"}, "the wurtzite phase's thickness coupling kt², in %": {"r²SCAN+rVV10": 8.7, "r²SCAN": 8.3, "PBEsol": 10.5, "LDA": 11.3, "methods_agree_on_the_sign": "yes"}, "the wurtzite phase's C33, in GPa": {"r²SCAN+rVV10": -48, "r²SCAN": -47, "PBEsol": -50, "LDA": -54, "methods_agree_on_the_sign": "yes"}}, "r²SCAN+rVV10_structure_of_the_wurtzite_phase": {"cell_A": [[9.857, 0.0, 0.0], [0.0, 11.382, 0.0], [0.0, 0.0, 9.795]], "fractional_positions": {"Al": "0.9978 0.0020 0.0028; 0.1541 0.2487 0.0020; 0.9978 0.1627 0.2527; 0.1639 0.4138 0.2556; 0.9933 0.0004 0.5028; 0.1496 0.2519 0.5035; 0.9919 0.1673 0.7534; 0.1530 0.4139 0.7507; 0.9961 0.4983 0.9999; 0.0046 0.6690 0.2533; 0.1569 0.9170 0.2556; 0.9925 0.4979 0.5057; 0.1552 0.7529 0.5085; 0.9902 0.6635 0.7492; 0.1581 0.9200 0.7492; 0.3291 0.1749 0.2621; 0.5031 0.4106 0.2688; 0.5103 0.2461 0.5035; 0.5068 0.7551 0.9968; 0.5077 0.9201 0.2566; 0.5128 0.7520 0.5068; 0.5060 0.9142 0.7477; 0.8344 0.2475 0.0025; 0.6688 0.1609 0.2575; 0.6752 0.9975 0.5058; 0.8333 0.2497 0.5041; 0.6750 0.1656 0.7504; 0.8366 0.4168 0.7564; 0.6708 0.5025 0.9992; 0.8410 0.7487 0.0023; 0.8381 0.9178 0.2547; 0.6795 0.5027 0.5074; 0.8348 0.7499 0.5017; 0.6789 0.6713 0.7553; 0.8409 0.9141 0.7499", "Sc": "0.1614 0.7507 0.9854; 0.3312 0.0039 0.0009; 0.5001 0.2606 0.9983; 0.3323 0.9939 0.4833; 0.3255 0.1669 0.7325; 0.5056 0.4195 0.7306; 0.3327 0.6673 0.2494; 0.3246 0.4920 0.4818; 0.3344 0.6680 0.7325; 0.6760 0.9981 0.9912; 0.8363 0.4127 0.2408; 0.6687 0.6689 0.2388", "N": "0.9995 0.0018 0.1976; 0.1609 0.2500 0.1974; 0.9941 0.1627 0.4466; 0.1383 0.4075 0.4464; 0.9971 0.0047 0.6960; 0.1425 0.2550 0.6951; 0.9939 0.1648 0.9483; 0.0165 0.5082 0.1902; 0.1576 0.7581 0.1984; 0.9982 0.6630 0.4497; 0.1457 0.9108 0.4485; 0.9955 0.5006 0.7000; 0.1467 0.7557 0.7066; 0.9863 0.6543 0.9408; 0.1546 0.9271 0.9423; 0.3316 0.0042 0.2270; 0.5010 0.2466 0.2152; 0.3284 0.1833 0.4613; 0.5226 0.4103 0.4684; 0.3326 0.9835 0.7008; 0.5143 0.2398 0.6981; 0.3183 0.1801 0.9467; 0.3353 0.4854 0.2543; 0.4991 0.7659 0.1891; 0.3330 0.6844 0.4728; 0.5203 0.9112 0.4497; 0.3137 0.4896 0.6995; 0.5223 0.7532 0.6988; 0.5022 0.9111 0.9397; 0.6707 0.9990 0.2055; 0.8326 0.2344 0.1962; 0.6718 0.1615 0.4524; 0.8331 0.4145 0.4533; 0.6745 0.9991 0.7042; 0.8329 0.2524 0.6988; 0.6763 0.1739 0.9426; 0.8334 0.4146 0.9570; 0.6521 0.4907 0.1907; 0.8497 0.7570 0.1958; 0.6715 0.6649 0.4515; 0.8349 0.9146 0.4497; 0.6880 0.5118 0.7009; 0.8362 0.7527 0.6956; 0.6718 0.6687 0.9559; 0.8515 0.9066 0.9428", "O": "0.1289 0.3996 0.9374; 0.5294 0.4242 0.9346; 0.3493 0.6887 0.9437"}}, "run_times": ["one phase's search with PET-MAD, and its r²SCAN+rVV10 relaxations in our DFT code, 2 runs (95 atoms): 926 to 4,198 s each on 4 vCPUs (AMD EPYC).", "one phase's r²SCAN+rVV10 relaxations in our DFT code as a clamped film, with starts and steps from PET-MAD (95 atoms): 185 s on 4 vCPUs (AMD EPYC).", "r²SCAN+rVV10 relaxations and responses to fields and strains, for 1 phase, in our DFT code (95 atoms): 955 s on 16 vCPUs (Intel Xeon).", "the phases relaxed again in r²SCAN, in our DFT code, with steps from PET-MAD (95 atoms): 67 s on 8 vCPUs (Intel Xeon).", "r²SCAN relaxations and responses to fields and strains, for 1 phase, in our DFT code (95 atoms): 869 s on 16 vCPUs (Intel Xeon).", "the phases relaxed again in PBEsol, in our DFT code, with steps from PET-MAD (95 atoms): 85 s on 8 vCPUs (Intel Xeon).", "PBEsol relaxations and responses to fields and strains, for 1 phase, in our DFT code (95 atoms): 325 s on 16 vCPUs (AMD EPYC).", "the phases relaxed again in LDA, in our DFT code, with steps from PET-MAD (95 atoms): 266 s on 8 vCPUs (Intel Xeon).", "LDA relaxations and responses to fields and strains, for 1 phase, in our DFT code (95 atoms): 314 s on 16 vCPUs (Intel Xeon 6975P-C).", "HSE06 single points in our DFT code, with a search for lower electronic states (95 atoms): 131 s on 16 vCPUs (Intel Xeon)."]}